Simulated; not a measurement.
{"formula": "SrSn3", "space_group": "R-3m", "property": "dilute substitutional solute", "of": {"solute": "W"}, "method": {"name": "r²SCAN supercell, relaxed in a fixed cell and corrected for its strain", "program": "dft", "known_error": "In pure non-magnetic metals, plain r²SCAN missed 22 measured heats of solution by 0.13 eV on average and up to 0.5, 32 changes of volume by 0.6 Å³ and up to 3.8, with transition metals' the worst, and 18 bindings with a vacancy by 0.07 eV and up to 0.2, and all three heats at saturation were 0.3 to 0.7 eV too high; no compound was checked."}, "notes": ["One atom of W took the place of one of Sn or Sr in a supercell of 48 atoms that repeats every 12.0 Å, and the atoms were relaxed in the fixed cell. Each of four unlike sites was calculated.", "An element's sites are numbered in the order in which the structure lists them.", "The values leave out spin–orbit coupling.", "The remaining notes are on the crystal's structure and ground state.", "r²SCAN puts grey tin, the reference for Sn, about 0.1 eV per atom too far below white tin, the metal (against the real difference in Mehl et al., arXiv:2010.07168). So a metal's formation energy can be about 0.1 eV too high for each Sn atom, as our fit to measured intermetallics also finds, with a wide scatter. That changes its energy above the hull only where elemental Sn is a competing phase."], "values": {"heat_of_solution_from_its_element_eV": null, "heat_of_solution_at_saturation_eV": null, "change_of_volume_Å3_per_solute_atom": null}, "structure": {"cell": {"a": 6.918, "c": 34.377}, "sites": [["Sr", "6c", 0, 0, 0.138], ["Sr", "6c", 0, 0, 0.2969], ["Sn", "18h", 0.1451, 0.8549, 0.4519], ["Sn", "18h", 0.1556, 0.8444, 0.0464]], "relaxed_in": "r²SCAN", "starting_structure": "a calculated one from the Materials Project"}, "ground_state": {"method": "r²SCAN", "program": "dft", "energy_above_hull_meV_per_atom": 63, "magnetic_order": "none"}, "notes_on_the_results": {"notes": ["With the W on Sr2, a check fails. Of the 28 atoms over 5.6 Å away, it moves 1 by more than the 0.5 Å that is allowed. The largest such move is Sn's 0.51 Å, so the supercell may be too small for it, or the crystal unstable. With the W on Sr1, a check fails. Of the 28 atoms over 5.7 Å away, it moves 3 by more than the 0.5 Å that is allowed. The largest such move is Sn's 0.93 Å, so the supercell may be too small for it, or the crystal unstable. So the numbers below are only as calculated, and none counts as a value.", "Its heat of solution on Sn2 is 3.11 eV, counted from bcc W (space group Im-3m). By these energies the host lies above a mixture of other phases, and so can't grow in equilibrium. The conditions that those would set stand in for its growth, with a chemical potential, counted from the element at 0 K, of 0.00 eV for Sn. The heat would be 3.47 eV on Sn1, 3.47 eV on Sr2 and 3.50 eV on Sr1. None of the compounds of W that were calculated would form first in that growth, so the heat at saturation is the same. The higher the heat at saturation, the less dissolves. The host lies 63 meV per atom above its competing phases of other formulas, and is taken as level with them for the chemical potentials, which is a convention: setting them by the host and some of those phases could move a heat by many times that much.", "With the W on Sn2, relaxing moves the nearest atoms: 8 Sn by 0.22 to 0.51 Å inwards; 4 Sr by 0.05 to 0.34 Å outwards. The W ends 0.27 Å off the site, and as nearest neighbours has 8 Sn at 2.91 to 3.14 Å and 4 Sr at 3.58 to 3.97 Å. By the cell's stress and the host's bulk modulus, each atom of W would shrink the crystal by 11.1 Å³, or 37% of a mean atom's volume. One Sr lies 7.8 Å away, about as far as the supercell reaches, yet its bond to one Sn, which is 4.6 Å from the defect, goes from 3.47 to 3.58 Å. So the distortion may be that of the defect and its copies together, and a lone one's may differ. The W has a moment of 1.22 μB. A real solute's may fluctuate or be screened, which this calculation can't show, and its size and heat depend on it. The cell has a net moment of 1.47 μB, along the solute's.", "On Sn1 the W would change the volume by −16.5 Å³, has a moment of 1.26 μB, and has 8 Sn at 2.95 to 3.15 Å and 3 Sr at 3.63 to 3.67 Å.", "No site between the atoms was calculated. Each cell was relaxed again after the W had been pushed 0.3 Å off its place, so that no symmetry could hold it. That gained no more than 0.02 eV. A lower form may still have been missed. Zero-point motion and the entropy of vibrations are left out."]}, "run_times": {"this_property": ["Choice of a supercell: 3 s on 16 vCPUs (AMD EPYC).", "r²SCAN single point (16 atoms, 324 k-points): 1.9 min on 4 vCPUs (Intel Xeon 6975P-C).", "r²SCAN single point, 14 runs: from 20 s (16 atoms, 324 k-points) to 21 min (48 atoms, 108 k-points, spin-polarised) on 16 vCPUs, summing to 47 min.", "r²SCAN relaxation in a fixed cell, 14 runs (48 atoms, 18 k-points): from 63 s (6 steps) to 7.0 min (spin-polarised, 9 steps) on 16 vCPUs, summing to 45 min.", "Together these used 25 vCPU-hours.", "Its runs, timed or not, include those on the perfect crystal, but not any shared ones behind its elements' energies and its competing phases."]}}